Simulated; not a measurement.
{"formula": "BaAmO3", "space_group": "Imma", "property": "band gap", "method": {"name": "HSE06, without phonons or spin–orbit coupling", "program": "our DFT code", "known_error": "We have no test on such magnets, and in our tests on four magnetic dioxides of actinides HSE06 missed the measured gap by 0.3 eV on average."}, "notes": ["The least direct gap is taken within one spin.", "With americium this gap may depend on the code: in our one test, of its diiodide, VASP's was 0.4 eV narrower than our DFT code's.", "Spin–orbit coupling, which is left out, splits a partly filled f shell, and may change this gap markedly.", "Coordinates of k are in the reciprocal axes of the conventional cell.", "The remaining notes are on the crystal's structure and ground state.", "Nearly all the compounds of Am from which the hull is built are copies of like elements' compounds, so a missing competing phase is likelier than usual.", "A partly filled 5f shell has several states in r²SCAN, and a calculation can end in one that is up to 0.1 eV per atom above the lowest, with another gap and another ranking of the magnetic orders. In our tests against measurement, r²SCAN bound trivalent americium too weakly, by about 0.8 eV for each Am atom, and tetravalent by 0.4. So it can make americium divalent where it really isn't.", "r²SCAN puts the filled 5f levels of americium too high and the empty ones too low, so the real gap may be much wider than r²SCAN's, as it was by 1.5 to 2 eV in our tests of three dioxides.", "r²SCAN can choose the wrong magnetic order, or give one to a crystal that really has none."], "caution": "The crystal's structure or ground state is in some doubt; see the notes after the results.", "structure": {"cell": {"a": 6.183, "b": 8.633, "c": 6.253}, "sites": [["Ba", "4e", 0, 0.25, 0.4935], ["Am", "4a", 0, 0, 0], ["O", "4e", 0, 0.25, 0.9246], ["O", "8g", 0.25, 0.0413, 0.25]], "relaxed_in": "r²SCAN", "starting_structure": "a guess, made by putting other elements into another crystal's structure, with its cell estimated from like compounds, by learned potentials and a fit to DFT's volumes"}, "values": {"band_gap_eV": 1.89, "gap_type": "indirect", "valence_top_at": "zone-boundary point k = (0.5, 0, 0.5)", "conduction_bottom_at": "Γ", "least_direct_gap_eV": 2.23, "least_direct_gap_at": "Γ", "band_gap_with_spin_orbit_eV": null}, "ground_state": {"method": "r²SCAN", "program": "our DFT code", "energy_above_hull_meV_per_atom": 0, "band_gap_eV": 0.27, "band_gap_with_spin_orbit_eV": 0.27, "magnetic_order": "ferromagnetic"}, "notes_on_the_results": {"notes": ["Both edges belong to the majority spin.", "HSE06 with spin–orbit coupling isn't set up here for magnets. The change that the coupling makes in r²SCAN would leave a gap of 1.89 eV, but what it does to this partly filled shell there needn't hold in HSE06.", "The remaining notes are on the crystal's structure and ground state.", "The ground state's moments on americium are the spins alone, without the orbital moments that spin–orbit coupling brings. The real moments on americium, and their order, may be quite different, or they may vanish.", "A distortion to a lower symmetry strains the crystal by up to 0.5% and shifts atoms by up to 0.08 Å, which is averaged out in the structure that is given."]}, "run_times": {"this_property": ["Our DFT code, HSE06 single point with band energies, 2 runs (10 atoms, 48 k-points, bands at 5 k-points, spin-polarised): 2.4 to 4.0 min each on 16 vCPUs (Intel Xeon).", "Our DFT code, PBEsol+U single point, 2 runs (10 atoms, 16 k-points, spin-polarised): 9 to 16 s each on 4 vCPUs (Intel Xeon).", "Our DFT code, PBEsol+U search for the lowest filling of the orbitals (10 atoms, 16 k-points, spin-polarised, light settings): 31 s on 4 vCPUs (Intel Xeon).", "Together these used 1.8 vCPU-hours."]}}